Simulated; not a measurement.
{"formula": "BaAu2Sn2", "space_group": "P4/nmm", "property": "surface energy and work function", "of": {"face": "(1 0 0)", "termination": "BaAu2Sn2, with BaAu2Sn2 at 2.42 Å beneath it as cut"}, "method": {"name": "r²SCAN on a slab", "program": "dft", "known_error": "In our r²SCAN tests, work functions were 0.2 eV too low on average and up to 0.7 (37 faces of 16 crystals), and five elements' mean surface energies within 21% of measurement; compounds' are untested."}, "notes": ["The surface stress is rough: in our test on one face of a metal, it went from 0.8 to 1.9 N/m with the mesh and the thickness.", "The cut breaks 11.0 Ba–Au (3.64 to 3.71 Å), 11.0 Ba–Sn (3.67 to 3.77 Å), 7.4 Au–Sn (2.79 to 2.83 Å), 3.7 Au–Au (3.43 Å) and 3.7 Sn–Sn (3.43 Å) bonds per nm², for the two new faces together.", "The slab is bare and stoichiometric. A learned potential (PET-OMat) chose its cut and starting positions, from which r²SCAN relaxed it. A reconstruction may have been missed, and no other thickness was tried.", "The values leave out spin–orbit coupling."], "caution": "The crystal's structure or ground state is in some doubt; see the notes after the results.", "structure": {"origin_choice": 2, "cell": {"a": 4.844, "c": 11.214}, "sites": [["Ba", "2c", 0.25, 0.25, 0.2421], ["Au", "2a", 0.75, 0.25, 0], ["Au", "2c", 0.25, 0.25, 0.6303], ["Sn", "2b", 0.75, 0.25, 0.5], ["Sn", "2c", 0.25, 0.25, 0.876]], "relaxed_in": "r²SCAN", "starting_structure": "a measured one from the Crystallography Open Database", "slab": {"atoms": 30, "thickness_A": 14.5, "surface_cell": {"a": 4.84, "b": 11.21, "gamma": 90.0}}}, "values": {"surface_energy_J_per_m2": 0.65, "work_function_eV": 3.77, "tensile_surface_stress_averaged_over_directions_N_per_m": 1.5, "outer_atoms_move_out_from_slab_middle_A": {"Ba": -0.07, "Au": -0.19, "Sn": {"least": 0.08, "greatest": 0.28}}}, "ground_state": {"method": "r²SCAN", "program": "dft", "energy_above_hull_meV_per_atom": 0, "magnetic_order": "none"}, "notes_on_the_results": {"notes": ["The remaining notes are on the crystal's structure and ground state.", "Learned potentials relaxed some other structures of this formula and put them higher, and DFT didn't calculate them, so one may still be lower."]}, "run_times": {"this_property": ["The learned potential PET-OMat, first guess at the structure, which DFT may not use (10 atoms): 8 s on 4 vCPUs (Intel Xeon).", "The learned potential PET-OMat, screening and relaxations of candidate slabs, 3 runs (at most 112 atoms): from 28 s (1 face) to 4.2 min (13 faces) on 16 vCPUs, summing to 5.2 min.", "r²SCAN relaxation in a fixed cell, 4 runs (cell with vacuum): from 12 s (10 atoms, 64 k-points, 4 steps) to 83 s (40 atoms, 18 k-points, 6 steps) on 16 vCPUs (AMD EPYC), summing to 3.0 min.", "r²SCAN single point, 7 runs: from 13 s (10 atoms, 864 k-points) to 85 s (40 atoms, 40 k-points, cell with vacuum) on 16 vCPUs (AMD EPYC), summing to 4.2 min.", "r²SCAN single point (10 atoms, 144 k-points, cell with vacuum): 36 s on 4 vCPUs (AMD EPYC).", "Together these used 3.3 vCPU-hours.", "These runs were for 4 cuts of its faces together."]}}